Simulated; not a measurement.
{"formula": "CaMg(AsO4)F", "space_group": "C2/c", "property": "point defect", "of": {"defect": "F vacancy"}, "method": {"name": "r²SCAN supercell at one k-point, searched from several starting structures in PBEsol, corrected for its size, and set against HSE06's band edges", "program": "VASP 6.6.1, with our DFT code for the band edges and the permittivity, and pydefect 0.10.1 for the correction", "known_error": "Seven anion vacancies' levels were 0.6 eV from measured ones on average; formation energies were 0.5 eV off for Schottky and Frenkel pairs, nearly all in halides, and a like calculation of neutral oxygen vacancies was 0.8 eV off."}, "notes": ["Charges from +1 to −1 were calculated, in a supercell of 80 atoms whose images lie 10.0 Å apart. There, at one mean-value k-point, away from Γ, VASP relaxed seven defect structures with PBEsol, and then, with r²SCAN, the best at each charge that the defect held. A relaxation stops, often at its first step in the second functional, once it is predicted to gain under 4 meV more in the first or 8 meV in the second, and that gain is counted. One that runs out of steps may have up to 50 meV left. The size correction (after Kumagai and Oba) uses a static permittivity of 7.9 to 15.1 by axis.", "The remaining notes are on the crystal's structure and ground state.", "The gap in r²SCAN is typically 20 to 30% too narrow, by our tests."], "caution": "Some of these results are doubtful; see the notes after them.", "structure": {"cell": {"a": 6.698, "b": 8.944, "c": 7.066, "beta": 113.42}, "sites": [["Ca", "4e", 0, 0.3322, 0.25], ["Mg", "4a", 0, 0, 0], ["As", "4e", 0, 0.6787, 0.25], ["O", "8f", 0.1133, 0.2151, 0.6203], ["O", "8f", 0.179, 0.438, 0.9231], ["F", "4e", 0, 0.0818, 0.25]], "relaxed_in": "r²SCAN", "starting_structure": "a measured one from the Crystallography Open Database"}, "values": {"host_band_gap_eV": 6.32, "stable_charges": [1, -1], "transition_levels": [{"charges": "+1/-1", "above_valence_band_eV": 4.12, "below_conduction_band_eV": 2.2}], "formation_energy_with_fermi_level_at_valence_band_top_eV": {"+1": -2.47, "-1": 5.76}, "formation_energy_with_fermi_level_in_mid_gap_eV": 0.69, "growth_for_these_energies": {"favours_the_defect": "most", "chemical_potentials_from_elements_at_0_K_eV": {"F": -4.25}, "in_equilibrium_with": ["solid Ca₅(AsO₄)₃F from the Materials Project", "solid MgO from the Materials Project", "solid Mg₂As₂O₅ (structure by analogy)"]}, "opposite_growth": {"chemical_potentials_from_elements_at_0_K_eV": {"F": -2.91}, "in_equilibrium_with": ["O₂ gas at 1000 K and 1 bar", "solid CaF₂ from the Materials Project", "solid MgF₂ from the Materials Project", "solid CaAs₂O₆ from the Materials Project"], "adds_to_formation_energy_eV": 1.33}}, "ground_state": {"method": "r²SCAN", "program": "our DFT code", "energy_above_hull_meV_per_atom": 0, "magnetic_order": "none"}, "notes_on_the_results": {"notes": ["Aligned by the mean electrostatic potential, HSE06's valence-band top lies 0.83 eV below r²SCAN's, and its conduction-band bottom 0.39 eV above r²SCAN's, whose gap is 5.10 eV with the supercell's settings. Unless it is said below, a deep level stays put while those edges move, so its depth changes by that edge's shift.", "The level (+1/−1) takes more than one electron at once (negative U), and there the charge 0 lies 1.10 eV higher.", "At a charge of +1, its 2 nearest Mg (at first 1.91 Å away) move about 0.15 Å outwards, and its nearest Ca (at first 2.24 Å away) moves about 0.15 Å outwards. At a charge of −1, one O atom nearby moves 2.5 Å, into the empty site, and then has 2 Mg at 1.86 to 1.91 Å and 1 Ca at 2.11 Å.", "With the Fermi level at the valence-band top, the formation energy is 2.75 eV at a charge of 0. By these runs that charge is never stable.", "F₂ and O₂ are taken as no richer than at 1000 K and 1 bar, and all else is at 0 K. With the Fermi level less than 2.47 eV above the valence-band top, or less than 0.55 eV below the conduction-band bottom, its energy is below zero, so it would form until it had pushed the Fermi level back.", "At a charge of −1 it has in effect become O on F's site beside a vacancy of O. No barrier to that change was calculated, so a plain vacancy may persist, with other levels. Only the nearest neighbours are listed, so longer bonds may be left out. HSE06 often makes so wide a gap too narrow, by a few tenths of an eV or, in the widest, by over 2 eV, so levels may lie further from one edge or both than is given, and one just inside the true gap may be missed. The edges' error also passes into the formation energies of charged states, and of those with a shallow or localised carrier."]}, "run_times": {"this_property": ["Our DFT code, r²SCAN single point (16 atoms, 48 k-points): 9 s on 4 vCPUs (AMD EPYC).", "Our DFT code, HSE06 single point (16 atoms, 30 k-points): 32 s on 16 vCPUs (AMD EPYC).", "Our DFT code, r²SCAN single point with band energies (16 atoms, 120 k-points, bands at 4 k-points): 16 s on 4 vCPUs (AMD EPYC).", "Our DFT code, r²SCAN DFPT Γ-point phonons, permittivity and Born charges with their ground state (16 atoms, 48 k-points, further k-points of its own for the field's response): 23 s on 16 vCPUs (AMD EPYC).", "pydefect, finite-size charge corrections, 6 runs: 2 to 3 s each on 4 vCPUs, summing to 15 s.", "Its runs, timed or not, include those on the perfect crystal, and any on an element, but not those behind its hull of competing phases."]}}